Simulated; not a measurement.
{"formula": "AlTe", "space_group": "R3m", "property": "refractive index and optical absorption", "method": {"name": "r²SCAN+rVV10 by independent particles, moved to HSE06's gap, without excitons, local fields, phonons or spin–orbit coupling", "program": "dft", "known_error": "In our tests on 54 crystals with direct gaps over 1.2 eV, it missed the refractive index measured below the gap by 3% on average, while Abbe numbers were about a quarter too high, and absorption near the edge was often only half the measured."}, "notes": ["Local fields would lower the index and the absorption most for light polarised perpendicular to its layers. In our tests on four layered semiconductors, that index less the one within the layers was 0.2 to 0.6 too high, so a large birefringence may be half the real one, and a small one many times too small or of the wrong sign. If p, d or f levels of Te form a band edge, spin–orbit coupling mixes them, which can shrink the spread between polarisations.", "The onsets share the error of HSE06's gap. In our tests on 150 semiconductors to which it gave 1 to 4 eV, HSE06 missed the measured gap by 0.3 eV on average, and was up to about 1 eV too narrow in ionic ones.", "Coordinates of k are in the reciprocal axes of the conventional cell.", "The remaining notes are on the crystal's structure and ground state.", "Without spin–orbit coupling, a narrow gap in r²SCAN+rVV10 of a compound of Sb, Te, Hg or Tl can be too wide as well as too narrow."], "caution": "Some of these results are doubtful; see the notes after them.", "values": {"refractive_index_at_long_wavelengths": 2.75, "electronic_permittivity": 7.56, "refractive_index_at_589_nm": 3.05, "refractive_index_at_589_nm_by_polarisation": {"across c": 3.11, "along c": 2.92}, "birefringence_at_long_wavelengths": 0.17, "birefringence_at_589_nm": 0.186, "abbe_number": null, "onset_of_direct_absorption_at_1_per_μm_eV": 2.77, "onset_above_band_gap_eV": 1.3, "onset_of_direct_absorption_at_10_per_μm_eV": 2.97, "direct_absorption_at_589_nm_per_μm": 0, "efficiency_of_an_ideal_solar_cell_0.5_μm_thick_by_direct_absorption_percent": 4.6}, "structure": {"cell": {"a": 4.082, "c": 26.024}, "sites": [["Al", "3a", 0, 0, 0], ["Al", "3a", 0, 0, 0.0985], ["Te", "3a", 0, 0, 0.2847], ["Te", "3a", 0, 0, 0.4805]], "relaxed_in": "r²SCAN+rVV10", "starting_structure": "a calculated one from the Alexandria database"}, "ground_state": {"method": "r²SCAN+rVV10", "program": "dft", "energy_above_hull_meV_per_atom": 2, "magnetic_order": "none"}, "notes_on_the_results": {"notes": ["Every transition is moved up by 0.24 eV, which makes the least direct gap 2.42 eV, as in HSE06. The band gap in HSE06 is 1.46 eV, and without phonons nothing is absorbed between the two.", "The transition across r²SCAN+rVV10's least direct gap, at the zone-boundary point k = (0, 0, 1.5), is allowed: its Kane energy 2|p|²/m is 2.27 eV, as a mean over polarisations (0.00 across c and 6.8 along c).", "Direct absorption that is under 1 per μm, but can still matter in a thick piece, begins at the least direct gap of 2.42 eV.", "Some polarisation reaches 1 per μm at 2.52 eV, and at 2.78 eV all of them do, a spread of 0.26 eV. By axis, it is first reached at 2.78 eV across c and 2.52 eV along c.", "Up to 9 eV, the mean ε₂, smoothed by 0.1 eV, has a peak of 21 at 4.8 eV.", "The mean index rises by 0.3079 from 656 to 486 nm, for an Abbe number of 6.7, which doesn't count, since the crystal absorbs at or near those wavelengths.", "Sunlight (AM1.5G) offers 30.4 mA/cm² above the band gap of 1.46 eV, of which a film 500 nm thick on a mirror, with no reflection at its front, absorbs 4.5 by direct transitions. With only the radiative loss of a perfect absorber with that gap, a film's efficiency would be 4.6%. With so indirect a gap a real film also absorbs with a phonon's help, as silicon does, and could be far more efficient.", "Spin–orbit coupling, which is left out, narrows the least direct gap by 0.07 eV, and may move the onsets by as much."]}, "run_times": {"this_property": ["HSE06 single point with band energies (4 atoms, 121 k-points, bands at 5 k-points): 13 s on 16 vCPUs (AMD EPYC).", "r²SCAN+rVV10 single point with independent-particle optics (4 atoms, 196 k-points, 42 bands, k·p interpolation between the k-points): 26 s on 4 vCPUs (AMD EPYC).", "r²SCAN+rVV10 single point with independent-particle optics (4 atoms, 196 k-points, 1 k-point for the optics, 9 empty bands): 15 s on 4 vCPUs (AMD EPYC).", "Together these used 6.2 vCPU-minutes."]}}